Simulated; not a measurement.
{"formula": "PtInGa4", "space_group": "P2_1/m", "property": "optical response and colour of a metal", "method": {"name": "r²SCAN", "program": "dft", "known_error": "In our tests on 21 metals, its reflectance near 633 nm missed the measured one by 4 percentage points in the median, but by 19 to 28 in copper, TiN and AuAl₂, and in an earlier test by 38 in VN."}, "notes": ["The spectrum is that of independent particles, without local fields or spin–orbit coupling. The free electrons' damping isn't calculated, but taken as 0.1 eV. The transitions between bands are smeared by 0.1 eV, and their lifetimes, which would smooth peaks and dips, are left out.", "A reflectance is a flat surface's at normal incidence, and the colour is that of its mirror reflection in daylight. They and ε are means over polarisations. The film is free-standing and has that mean ε, and the sunlight is AM1.5G. The sphere is far smaller than the wavelength, and a value for a range is a mean over photon energy.", "The lowest plasmon is taken as the first energy at which ε₁ rises through zero with an ε₂ under 2, or under 5 if that zero is sharp. The strongest peak of energy loss can lie far higher. Over 8 eV ε₁ often grazes zero, so the plasmon can be many eV wide, and another zero could have counted. Its energy hasn't been tested against measurement."], "values": {"unscreened_plasma_energy_of_free_electrons_eV": 5.9, "least_unscreened_plasma_energy_over_polarisations_eV": 4.66, "polarisation_of_plasmon_and_onset": "in the direction in which the crystal conducts best", "lowest_plasmon_eV": 14.14, "interband_onset_eV": null, "reflectance_percent": {"450 nm": 73, "550 nm": 73, "633 nm": 74, "650 nm": 74}, "permittivity_at_633_nm": {"ε1": -20, "ε2": 31}, "interband_ε2": {"0.5 eV": 86, "0.75 eV": 81, "1 eV": 74, "1.25 eV": 61, "1.5 eV": 48, "2 eV": 30, "3 eV": 14, "5 eV": 5.6}, "plasmonic_quality_−ε1/ε2_at_633_nm": 0.64, "colour_CIELAB": {"L*": 89, "a*": 0, "b*": 1, "C*": 1}, "sunlight_absorbed_by_an_opaque_piece_percent": 25, "daylight_through_a_10_nm_film_percent": 13, "width_of_hyperbolic_range_eV": 0.0, "absorption_of_a_small_sphere_in_water_um2_per_um3": {"400 to 700 nm": 9.0, "700 to 1350 nm": 2.3}, "mean_interband_ε2_from_800_to_2500_nm": 70}, "structure": {"cell": {"a": 3.945, "b": 7.931, "c": 7.152, "beta": 97.81}, "sites": [["Pt", "2e", 0.2871, 0.25, 0.5166], ["In", "2e", 0.7036, 0.25, 0.2346], ["Ga", "2a", 0, 0, 0], ["Ga", "2e", 0.3608, 0.25, 0.8698], ["Ga", "4f", 0.2003, 0.5519, 0.3658]], "relaxed_in": "r²SCAN", "starting_structure": "a calculated one from the Alexandria database"}, "ground_state": {"method": "r²SCAN", "program": "dft", "energy_above_hull_meV_per_atom": 76, "magnetic_order": "none"}, "notes_on_the_results": {"notes": ["The free electrons' plasma energy is 5.90 eV (7.5 at 31° from a, 5.1 along b and 4.7 at 23° from c). The plasmon is given for light polarised in the direction in which the crystal conducts best. With the transitions between bands, the lowest plasmon lies at 14.14 eV, where that polarisation's ε₁ rises through zero and ε₂, with the free electrons' part, is 0.54.", "For light polarised in the direction in which the crystal conducts best, the ε₂ of the transitions between bands is already over 1 at 0.3 eV, the lowest energy that is looked at, so no onset is given. A clear window, in which it stays under 1 just above the plasmon, is looked for only where the plasmon lies under 5 eV.", "At 633 nm, by axis, ε is −31 + 28i at 41° from a, −20 + 27i along b and −8.1 + 38i at 33° from c. Depending on the polarisation, the reflectance runs from 68 to 80%, a contrast of 12 points.", "The absorption of a small sphere of it in water has no strong, clear peak between 0.5 and 5 eV, but rises to 82 μm² per μm³ by 5 eV. The sphere's plasmon needs ε₁ near −3.5 and a small ε₂.", "From 0.59 eV to 0.87 eV, ε₁ is negative for one polarisation and positive for another. But to count as hyperbolic it has to be larger in size than ε₂ in both, and no such range is 0.05 eV wide. Within that stretch it comes nearest at 0.73 eV, where ε is −77 + 81i at 32° from a and 4.3 + 84i at 24° from c."]}, "run_times": {"this_property": ["r²SCAN single point with independent-particle optics (12 atoms, 280 k-points, 140-point k-mesh for the optics, 161 bands, k·p interpolation between the k-points): 1.8 min on 16 vCPUs (Intel Xeon)."]}}